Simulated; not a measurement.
{"material": "Pd₃P on AlN(0001)", "family": "contacts to nitride semiconductors", "design": {"semiconductor": "AlN", "face": "(0001)", "contact": "Pd3P"}, "name": "Pd₃P on AlN(0001)", "semiconductor": "AlN", "semiconductor_face": "(0001)", "contact": "Pd3P", "contact_structure": "relaxed from COD 1539070", "contact_space_group": "Pnma", "spin": "none, so any magnetic order is left out", "terminating_element": null, "segregated_element": null, "method": "Periodic cells of alternating semiconductor and contact, each with two interfaces and its own orientation of the contact, which takes the strain. The learned potential PET-MAD chose each cell's endings and arrangement. Our DFT code then relaxed all but the semiconductor's middle in r²SCAN (PAW, 480 eV). A barrier joins r²SCAN's Fermi level to the bulk's HSE06 band edges through the electrostatic potential in that middle, with spin–orbit coupling in the valence edge. It is the named face's, and the interface energy is the mean of that face's and the opposite one's. The interface energy is against the bulk semiconductor and the strained contact, whose strain energy is the learned potential's, at the chemical potentials given, and against the pure element for any added atoms. A relaxation has settled once its forces are under 0.12 eV/Å and the next step promises under 0.03 eV, or once they are under 0.35 eV/Å and two steps have gained under 0.03 eV.", "check_against_measurements": {"summary": "This method failed its comparison with measurements on such contacts. Against published electron barriers of 13 contacts on GaN and AlN, it was 1.16 eV off (root mean square), though studies of n-type and p-type layers differ by more than that among themselves. Within one study, the difference between two contacts was 1.00 eV off, which is worse than the 0.42 eV of predicting none. AlGaN₂, BN, most compounds and interface energies are unchecked. That comparison came before the search was made to favour stoichiometric faces, and a rerun of most of its cases was still worse than predicting none. The calculated gaps of GaN and AlN are 3.15 and 5.61 eV, against a measured 3.43 (Liu et al., MRS Proceedings) and 6.02 (Physical Review B 82, 075208, 2010). So these values are this method's, and aren't known to be a real contact's.", "properties": {}}, "notes": ["on this polar face the barrier is rough, as the potential's slope in the semiconductor's middle is followed in a straight line to the face", "every interface is clean and at 0 K; the search lets the outer 3 to 4 Å of each crystal mix, which for a reactive metal can take up most or all of the contact, as that may be only 11 Å thick", "the search is short and can miss the lowest arrangement, and the barriers have no image lowering or band bending", "the k-mesh is shifted to leave out the zone's centre, so states at a band's very edge aren't sampled; a negative barrier means that the Fermi level lies in the band, and its size is rough", "VASP supplied the band edges' small steps from the k-mesh to the true extrema, and the spin–orbit shift", "the search could add or remove outer atoms, so the element that meets the contact needn't be the one that usually ends this face"], "electron_barrier_eV": 2.75, "hole_barrier_eV": 2.86, "hse06_band_gap_eV": 5.61, "interface_energy_J_per_m2": 1.75, "values_are": "means over the cells", "cells_without_a_result": 0, "barrier_standard_error_eV": 0.31, "barrier_standard_error_is": "from these cells' scatter", "chemical_potentials_against_the_elements_eV": {"Al": -1.63, "N": -1.63, "Pd": -0.35, "P": -1.04}, "cells": [{"contact_face": "(110)", "contact_strains_percent": [3.0, -2.8], "area_angstrom2": 50.1, "formula": "Al53N48P13Pd42", "electron_barrier_eV": 3.06, "hole_barrier_eV": 2.55, "interface_energy_J_per_m2": 1.7, "rough_electron_barrier_at_the_opposite_face_eV": 2.32, "k_mesh": [6, 4, 1], "largest_force_eV_per_angstrom": 0.105, "relaxation_settled": true, "thickest_mixed_layer_angstrom": 0.0, "contact_atoms": 55, "contact_atoms_over_3.6_angstrom_from_the_semiconductors": 40, "structure_from_the_learned_potential": {"lattice_angstrom": [[0.0, 5.38, 0.0], [-9.318, 0.0, 0.0], [-2.829, -2.527, 38.122]], "species": ["Pd", "P", "Pd", "Pd", "Pd", "Pd", "P", "P", "Pd", "Pd", "Pd", "Pd", "Pd", "Pd", "Pd", "Al", "Al", "Al", "Al", "Al", "N", "N", "N", "N", "N", "N", "Al", "Al", "Al", "Al", "Al", "Al", "N", "N", "N", "N", "N", "N", "Al", "Al", "Al", "Al", "Al", "Al", "N", "N", "N", "N", "N", "N", "Al", "Al", "Al", "Al", "Al", "Al", "N", "N", "N", "N", "N", "N", "Al", "Al", "Al", "Al", "Al", "Al", "N", "N", "N", "N", "N", "N", "Al", "Al", "Al", "Al", "Al", "Al", "N", "N", "N", "N", "N", "N", "Al", "Al", "Al", "Al", "Al", "Al", "N", "N", "N", "N", "N", "N", "Al", "Al", "Al", "Al", "Al", "Al", "N", "N", "N", "N", "N", "N", "Al", "Al", "Al", "Al", "Al", "Al", "Pd", "P", "Pd", "Pd", "Pd", "Pd", "P", "Pd", "P", "Pd", "Pd", "Pd", "Pd", "Pd", "P", "Pd", "Pd", "P", "Pd", "Pd", "Pd", "Pd", "P", "Pd", "Pd", "P", "Pd", "Pd", "Pd", "Pd", "P", "Pd", "Pd", "P", "Pd", "Pd", "Pd", "Pd", "P", "Pd"], "cartesian_positions_angstrom": [[-2.468, 1.24, -14.242], [-4.139, 5.002, -14.088], [-6.382, 0.119, -13.851], [-0.048, 5.235, -13.832], [-7.689, 2.798, -13.698], [-4.669, 2.832, -13.646], [-0.526, 2.053, -13.195], [-6.164, 1.833, -12.153], [-4.243, 0.561, -11.894], [-8.167, 0.837, -11.536], [-6.299, 4.046, -11.48], [-0.058, 3.586, -11.351], [-1.609, 1.033, -11.302], [-3.117, 3.485, -11.295], [-5.957, 1.601, -9.877], [-4.74, 4.501, -9.691], [-1.604, 4.529, -9.705], [-3.36, 1.745, -9.666], [-7.773, 4.572, -9.667], [0.012, 1.857, -9.643], [-4.651, 4.471, -7.792], [-1.558, 4.488, -7.81], [-3.107, 1.788, -7.786], [-7.773, 4.487, -7.792], [-0.001, 1.802, -7.785], [-6.203, 1.783, -7.683], [-7.731, 2.682, -7.173], [-6.205, 0.016, -7.167], [-4.68, 2.676, -7.159], [-1.566, 2.692, -7.17], [-3.116, 5.377, -7.16], [-9.32, 0.001, -7.16], [-6.213, 5.364, -5.277], [-7.774, 2.693, -5.284], [-3.104, 5.378, -5.287], [-4.648, 2.693, -5.272], [-0.004, 0.002, -5.289], [-1.554, 2.692, -5.294], [-7.763, 4.479, -4.667], [0.001, 1.798, -4.67], [-4.661, 4.479, -4.665], [-6.211, 1.79, -4.68], [-1.554, 4.483, -4.667], [-3.108, 1.794, -4.667], [-7.765, 4.483, -2.781], [0.0, 1.793, -2.781], [-4.659, 4.483, -2.781], [-6.212, 1.793, -2.781], [-1.553, 4.483, -2.781], [-3.106, 1.793, -2.781], [-6.212, 5.38, -2.193], [-7.765, 2.69, -2.193], [-3.106, 5.38, -2.193], [-4.659, 2.69, -2.193], [0.0, 0.0, -2.193], [-1.553, 2.69, -2.193], [-6.212, 5.38, -0.294], [-7.765, 2.69, -0.294], [-3.106, 5.38, -0.294], [-4.659, 2.69, -0.294], [0.0, 0.0, -0.294], [-1.553, 2.69, -0.294], [-7.765, 4.483, 0.294], [0.0, 1.793, 0.294], [-4.659, 4.483, 0.294], [-6.212, 1.793, 0.294], [-1.553, 4.483, 0.294], [-3.106, 1.793, 0.294], [-7.765, 4.483, 2.193], [0.0, 1.793, 2.193], [-4.659, 4.483, 2.193], [-6.212, 1.793, 2.193], [-1.553, 4.483, 2.193], [-3.106, 1.793, 2.193], [-6.212, 5.38, 2.781], [-7.765, 2.69, 2.781], [-3.106, 5.38, 2.781], [-4.659, 2.69, 2.781], [0.0, 0.0, 2.781], [-1.553, 2.69, 2.781], [-6.21, 5.378, 4.689], [-7.766, 2.692, 4.689], [-3.106, 5.38, 4.684], [-4.656, 2.688, 4.687], [-0.002, -0.002, 4.686], [-1.555, 2.691, 4.681], [-7.766, 4.486, 5.268], [-0.006, 1.794, 5.259], [-4.655, 4.481, 5.265], [-6.21, 1.794, 5.26], [-1.557, 4.482, 5.265], [-3.102, 1.791, 5.267], [-0.011, 1.796, 7.164], [-6.207, 1.798, 7.171], [-1.561, 4.483, 7.174], [-4.653, 4.478, 7.179], [-3.096, 1.788, 7.182], [-7.765, 4.49, 7.188], [-7.775, 2.681, 7.72], [-6.198, 0.006, 7.738], [-0.018, 0.008, 7.743], [-4.647, 2.682, 7.74], [-1.551, 2.699, 7.76], [-3.106, -0.002, 7.762], [-7.785, 2.678, 9.637], [-0.022, 0.009, 9.66], [-6.183, 0.012, 9.664], [-4.628, 2.656, 9.671], [-1.546, 2.714, 9.693], [-3.12, 0.006, 9.701], [-7.771, 4.481, 10.132], [-6.229, 1.808, 10.229], [-4.66, 4.444, 10.286], [-3.06, 1.79, 10.293], [-0.014, 1.79, 10.304], [-1.562, 4.506, 10.356], [-5.731, 3.121, 12.384], [-7.451, 4.724, 12.49], [-3.152, 4.259, 12.546], [-1.585, 1.249, 12.61], [-8.069, 1.573, 12.643], [-0.345, 4.015, 12.755], [-3.668, 2.036, 13.16], [-5.536, 0.465, 13.418], [-9.265, 2.385, 14.486], [-7.525, 4.021, 14.674], [-2.092, 3.047, 14.994], [-4.9, 2.864, 15.057], [-3.338, 0.375, 15.081], [-0.52, 0.238, 15.13], [-5.443, 5.048, 15.684], [-7.281, 1.317, 15.714], [-9.289, 3.012, 16.789], [-1.724, 4.654, 16.833], [-6.734, 4.151, 17.397], [-3.867, 4.014, 17.38], [-5.154, 1.301, 17.489], [-2.29, 1.452, 17.487], [-7.303, 1.965, 17.972], [-9.058, 0.332, 18.038], [-1.733, 4.004, 19.101], [-3.527, 2.384, 19.197], [-8.532, 2.884, 19.683], [-5.672, 3.029, 19.742], [-6.916, 0.348, 19.845], [-4.061, 0.192, 19.852], [-9.07, 5.066, 20.287], [-1.548, 1.312, 20.343], [-3.538, 3.018, 21.464], [-5.309, 4.671, 21.562], [-0.997, 4.103, 21.949], [-7.422, 3.924, 22.094], [-8.715, 1.218, 22.093], [-5.863, 1.472, 22.281], [-1.535, 1.916, 22.598], [-3.332, 0.302, 22.706]]}, "structure_relaxed_in_r2scan": {"lattice_angstrom": [[0.0, 5.38, 0.0], [-9.318, 0.0, 0.0], [-2.749, -2.539, 38.091]], "species": ["Pd", "P", "Pd", "Pd", "Pd", "Pd", "P", "P", "Pd", "Pd", "Pd", "Pd", "Pd", "Pd", "Pd", "Al", "Al", "Al", "Al", "Al", "N", "N", "N", "N", "N", "N", "Al", "Al", "Al", "Al", "Al", "Al", "N", "N", "N", "N", "N", "N", "Al", "Al", "Al", "Al", "Al", "Al", "N", "N", "N", "N", "N", "N", "Al", "Al", "Al", "Al", "Al", "Al", "N", "N", "N", "N", "N", "N", "Al", "Al", "Al", "Al", "Al", "Al", "N", "N", "N", "N", "N", "N", "Al", "Al", "Al", "Al", "Al", "Al", "N", "N", "N", "N", "N", "N", "Al", "Al", "Al", "Al", "Al", "Al", "N", "N", "N", "N", "N", "N", "Al", "Al", "Al", "Al", "Al", "Al", "N", "N", "N", "N", "N", "N", "Al", "Al", "Al", "Al", "Al", "Al", "Pd", "P", "Pd", "Pd", "Pd", "Pd", "P", "Pd", "P", "Pd", "Pd", "Pd", "Pd", "Pd", "P", "Pd", "Pd", "P", "Pd", "Pd", "Pd", "Pd", "P", "Pd", "Pd", "P", "Pd", "Pd", "Pd", "Pd", "P", "Pd", "Pd", "P", "Pd", "Pd", "Pd", "Pd", "P", "Pd"], "cartesian_positions_angstrom": [[-2.475, 1.256, -14.286], [-4.083, 4.987, -13.967], [-6.331, 0.174, -13.846], [-0.035, 5.305, -13.799], [-7.709, 2.822, -13.682], [-4.707, 2.821, -13.644], [-0.583, 2.13, -13.211], [-6.182, 1.858, -12.108], [-4.265, 0.602, -11.804], [-8.146, 0.805, -11.488], [-6.296, 4.07, -11.475], [-0.004, 3.585, -11.34], [-1.585, 1.076, -11.305], [-3.133, 3.505, -11.3], [-5.991, 1.661, -9.823], [-4.726, 4.477, -9.671], [-1.592, 4.544, -9.733], [-3.329, 1.772, -9.66], [-7.747, 4.528, -9.637], [0.033, 1.857, -9.628], [-4.652, 4.475, -7.77], [-1.556, 4.486, -7.808], [-3.112, 1.785, -7.77], [-7.768, 4.486, -7.761], [-0.0, 1.798, -7.762], [-6.209, 1.787, -7.632], [-7.741, 2.683, -7.165], [-6.203, 0.012, -7.169], [-4.675, 2.679, -7.166], [-1.567, 2.694, -7.187], [-3.109, 5.375, -7.172], [-9.324, -0.003, -7.171], [-6.211, 5.363, -5.26], [-7.776, 2.694, -5.262], [-3.102, 5.379, -5.278], [-4.646, 2.694, -5.259], [-0.005, 0.0, -5.279], [-1.554, 2.693, -5.287], [-7.764, 4.481, -4.676], [-0.002, 1.796, -4.681], [-4.658, 4.48, -4.675], [-6.21, 1.791, -4.695], [-1.554, 4.482, -4.678], [-3.106, 1.794, -4.68], [-7.765, 4.483, -2.781], [0.0, 1.793, -2.781], [-4.659, 4.483, -2.781], [-6.212, 1.793, -2.781], [-1.553, 4.483, -2.781], [-3.106, 1.793, -2.781], [-6.212, 5.38, -2.193], [-7.765, 2.69, -2.193], [-3.106, 5.38, -2.193], [-4.659, 2.69, -2.193], [0.0, 0.0, -2.193], [-1.553, 2.69, -2.193], [-6.212, 5.38, -0.294], [-7.765, 2.69, -0.294], [-3.106, 5.38, -0.294], [-4.659, 2.69, -0.294], [0.0, 0.0, -0.294], [-1.553, 2.69, -0.294], [-7.765, 4.483, 0.294], [0.0, 1.793, 0.294], [-4.659, 4.483, 0.294], [-6.212, 1.793, 0.294], [-1.553, 4.483, 0.294], [-3.106, 1.793, 0.294], [-7.765, 4.483, 2.193], [0.0, 1.793, 2.193], [-4.659, 4.483, 2.193], [-6.212, 1.793, 2.193], [-1.553, 4.483, 2.193], [-3.106, 1.793, 2.193], [-6.212, 5.38, 2.781], [-7.765, 2.69, 2.781], [-3.106, 5.38, 2.781], [-4.659, 2.69, 2.781], [0.0, 0.0, 2.781], [-1.553, 2.69, 2.781], [-6.212, 5.377, 4.679], [-7.766, 2.69, 4.679], [-3.106, 5.378, 4.675], [-4.656, 2.687, 4.677], [-0.001, -0.003, 4.678], [-1.556, 2.689, 4.672], [-7.766, 4.484, 5.279], [-0.007, 1.793, 5.268], [-4.655, 4.48, 5.273], [-6.21, 1.793, 5.268], [-1.557, 4.479, 5.275], [-3.102, 1.789, 5.278], [-0.014, 1.794, 7.156], [-6.209, 1.793, 7.161], [-1.562, 4.478, 7.168], [-4.652, 4.473, 7.169], [-3.096, 1.784, 7.175], [-7.767, 4.487, 7.184], [-7.777, 2.674, 7.742], [-6.194, 0.003, 7.758], [-0.023, 0.007, 7.764], [-4.649, 2.678, 7.762], [-1.551, 2.696, 7.79], [-3.106, -0.008, 7.785], [-7.791, 2.673, 9.63], [-0.024, 0.009, 9.651], [-6.18, 0.007, 9.655], [-4.631, 2.648, 9.66], [-1.546, 2.712, 9.696], [-3.121, -0.003, 9.69], [-7.771, 4.479, 10.136], [-6.234, 1.804, 10.26], [-4.656, 4.432, 10.316], [-3.064, 1.779, 10.308], [-0.016, 1.783, 10.349], [-1.563, 4.506, 10.394], [-5.77, 3.101, 12.394], [-7.476, 4.74, 12.454], [-3.209, 4.245, 12.569], [-1.609, 1.222, 12.635], [-8.114, 1.555, 12.708], [-0.383, 3.998, 12.766], [-3.712, 2.002, 13.077], [-5.568, 0.46, 13.439], [-9.297, 2.398, 14.524], [-7.519, 3.995, 14.641], [-2.108, 3.092, 14.98], [-4.91, 2.821, 15.051], [-3.365, 0.387, 15.105], [-0.524, 0.243, 15.143], [-5.453, 4.984, 15.675], [-7.297, 1.297, 15.729], [-9.293, 3.089, 16.778], [-1.759, 4.69, 16.827], [-6.77, 4.181, 17.396], [-3.873, 3.936, 17.367], [-5.15, 1.226, 17.479], [-2.298, 1.478, 17.492], [-7.26, 1.985, 17.971], [-9.066, 0.413, 18.034], [-1.714, 4.017, 19.085], [-3.485, 2.379, 19.248], [-8.525, 2.871, 19.667], [-5.641, 3.043, 19.698], [-6.922, 0.371, 19.862], [-4.037, 0.187, 19.825], [-9.08, 5.042, 20.246], [-1.548, 1.331, 20.391], [-3.525, 3.12, 21.469], [-5.324, 4.728, 21.532], [-0.97, 4.111, 21.953], [-7.376, 3.845, 22.054], [-8.674, 1.148, 22.084], [-5.811, 1.495, 22.264], [-1.434, 1.952, 22.644], [-3.272, 0.412, 22.668]]}}, {"contact_face": "(010)", "contact_strains_percent": [3.2, 3.0], "area_angstrom2": 33.4, "formula": "Al38N36P8Pd28", "electron_barrier_eV": 2.43, "hole_barrier_eV": 3.17, "interface_energy_J_per_m2": 1.8, "rough_electron_barrier_at_the_opposite_face_eV": 3.85, "k_mesh": [6, 4, 1], "largest_force_eV_per_angstrom": 0.117, "relaxation_settled": true, "thickest_mixed_layer_angstrom": 0.0, "contact_atoms": 36, "contact_atoms_over_3.6_angstrom_from_the_semiconductors": 26, "structure_from_the_learned_potential": {"lattice_angstrom": [[0.0, 5.38, 0.0], [-6.212, 0.0, 0.0], [-1.648, -1.639, 39.983]], "species": ["P", "P", "Pd", "Pd", "Pd", "Pd", "Pd", "Pd", "Al", "Al", "N", "N", "N", "N", "Al", "Al", "Al", "Al", "N", "N", "N", "N", "Al", "Al", "Al", "Al", "N", "N", "N", "N", "Al", "Al", "Al", "Al", "N", "N", "N", "N", "Al", "Al", "Al", "Al", "N", "N", "N", "N", "Al", "Al", "Al", "Al", "N", "N", "N", "N", "Al", "Al", "Al", "Al", "N", "N", "N", "N", "Al", "Al", "Al", "Al", "N", "N", "N", "N", "Al", "Al", "Al", "Al", "N", "N", "N", "N", "Al", "Al", "Al", "Al", "Pd", "Pd", "Pd", "Pd", "P", "P", "Pd", "Pd", "Pd", "Pd", "Pd", "Pd", "Pd", "P", "Pd", "P", "Pd", "Pd", "Pd", "Pd", "Pd", "P", "P", "Pd", "Pd", "Pd", "Pd", "Pd"], "cartesian_positions_angstrom": [[-2.255, 2.796, -15.041], [-5.55, 0.289, -14.925], [-1.45, 4.859, -14.294], [-4.1, 3.972, -14.164], [-0.085, 2.343, -14.166], [-3.602, 1.26, -13.92], [-5.699, 0.034, -12.386], [-2.036, 2.883, -12.317], [-4.786, 2.609, -12.104], [-2.998, 5.159, -12.079], [-4.685, 2.684, -10.253], [-3.079, 5.37, -10.24], [-6.187, 0.001, -10.228], [-1.576, 2.694, -10.205], [-0.044, 1.77, -9.679], [-1.502, 4.469, -9.669], [-3.1, 1.799, -9.666], [-4.671, 4.492, -9.658], [-0.005, 1.795, -7.767], [-3.118, 1.786, -7.767], [-4.65, 4.476, -7.763], [-1.546, 4.488, -7.76], [-1.559, 2.691, -7.18], [-6.207, 0.002, -7.175], [-3.1, 5.375, -7.171], [-4.665, 2.684, -7.171], [-3.105, 5.377, -5.272], [-4.66, 2.688, -5.272], [0.002, -0.0, -5.272], [-1.556, 2.687, -5.276], [-4.659, 4.482, -4.682], [-0.002, 1.793, -4.683], [-1.552, 4.481, -4.684], [-3.107, 1.791, -4.682], [-4.659, 4.483, -2.781], [0.0, 1.793, -2.781], [-1.553, 4.483, -2.781], [-3.106, 1.793, -2.781], [-3.106, 5.38, -2.193], [-4.659, 2.69, -2.193], [0.0, 0.0, -2.193], [-1.553, 2.69, -2.193], [-3.106, 5.38, -0.294], [-4.659, 2.69, -0.294], [0.0, 0.0, -0.294], [-1.553, 2.69, -0.294], [-4.659, 4.483, 0.294], [0.0, 1.793, 0.294], [-1.553, 4.483, 0.294], [-3.106, 1.793, 0.294], [-4.659, 4.483, 2.193], [0.0, 1.793, 2.193], [-1.553, 4.483, 2.193], [-3.106, 1.793, 2.193], [-3.106, 5.38, 2.781], [-4.659, 2.69, 2.781], [0.0, 0.0, 2.781], [-1.553, 2.69, 2.781], [-3.105, 5.379, 4.689], [-4.66, 2.691, 4.692], [-0.0, -0.0, 4.692], [-1.554, 2.69, 4.692], [-4.658, 4.485, 5.261], [-0.001, 1.793, 5.261], [-1.554, 4.484, 5.262], [-3.108, 1.792, 5.258], [-3.11, 1.788, 7.172], [-0.002, 1.793, 7.181], [-4.654, 4.489, 7.184], [-1.552, 4.486, 7.187], [-1.562, 2.685, 7.73], [-4.656, 2.692, 7.729], [-6.208, 0.002, 7.734], [-3.102, 0.006, 7.747], [-1.577, 2.674, 9.649], [-4.666, 2.699, 9.648], [-6.207, 5.374, 9.683], [-3.095, 0.016, 9.695], [-0.01, 1.838, 10.23], [-1.532, 4.442, 10.257], [-4.649, 4.461, 10.26], [-3.13, 1.818, 10.324], [-6.043, 0.305, 12.129], [-3.014, 5.01, 12.147], [-0.826, 3.024, 12.742], [-3.89, 2.306, 12.762], [-5.699, 1.476, 14.144], [-2.598, 3.842, 14.156], [-1.69, 0.699, 14.311], [-4.818, 4.599, 14.349], [-3.908, 2.127, 15.562], [-0.816, 3.181, 15.56], [-6.062, 0.492, 16.482], [-2.938, 4.851, 16.476], [-5.154, 3.311, 17.822], [-4.199, 1.108, 17.819], [-2.047, 2.025, 17.847], [-1.089, 4.217, 17.814], [-6.023, 0.466, 19.19], [-2.923, 4.827, 19.182], [-3.91, 2.155, 20.104], [-0.766, 3.161, 20.13], [-1.698, 0.679, 21.356], [-5.735, 1.491, 21.456], [-2.614, 3.822, 21.421], [-4.784, 4.665, 21.39], [-3.936, 2.262, 22.866], [-0.835, 3.108, 22.908], [-6.038, 0.457, 23.578], [-2.883, 4.932, 23.576]]}, "structure_relaxed_in_r2scan": {"lattice_angstrom": [[0.0, 5.38, 0.0], [-6.212, 0.0, 0.0], [-1.696, -1.64, 39.948]], "species": ["P", "P", "Pd", "Pd", "Pd", "Pd", "Pd", "Pd", "Al", "Al", "N", "N", "N", "N", "Al", "Al", "Al", "Al", "N", "N", "N", "N", "Al", "Al", "Al", "Al", "N", "N", "N", "N", "Al", "Al", "Al", "Al", "N", "N", "N", "N", "Al", "Al", "Al", "Al", "N", "N", "N", "N", "Al", "Al", "Al", "Al", "N", "N", "N", "N", "Al", "Al", "Al", "Al", "N", "N", "N", "N", "Al", "Al", "Al", "Al", "N", "N", "N", "N", "Al", "Al", "Al", "Al", "N", "N", "N", "N", "Al", "Al", "Al", "Al", "Pd", "Pd", "Pd", "Pd", "P", "P", "Pd", "Pd", "Pd", "Pd", "Pd", "Pd", "Pd", "P", "Pd", "P", "Pd", "Pd", "Pd", "Pd", "Pd", "P", "P", "Pd", "Pd", "Pd", "Pd", "Pd"], "cartesian_positions_angstrom": [[-2.228, 2.803, -14.949], [-5.538, 0.286, -14.894], [-1.44, 4.893, -14.272], [-4.085, 3.991, -14.16], [-0.042, 2.344, -14.16], [-3.612, 1.275, -13.878], [-5.701, -0.004, -12.363], [-2.017, 2.914, -12.328], [-4.779, 2.672, -12.084], [-2.993, 5.179, -12.05], [-4.689, 2.686, -10.238], [-3.077, 5.373, -10.217], [-6.187, 0.003, -10.205], [-1.58, 2.696, -10.193], [-0.046, 1.775, -9.676], [-1.503, 4.468, -9.661], [-3.104, 1.802, -9.662], [-4.669, 4.494, -9.65], [-0.006, 1.796, -7.754], [-3.12, 1.788, -7.755], [-4.648, 4.477, -7.749], [-1.546, 4.486, -7.745], [-1.559, 2.69, -7.182], [-6.207, 0.003, -7.177], [-3.099, 5.378, -7.171], [-4.667, 2.686, -7.17], [-3.105, 5.38, -5.264], [-4.661, 2.69, -5.264], [0.003, 0.001, -5.267], [-1.556, 2.69, -5.269], [-4.658, 4.483, -4.687], [-0.003, 1.793, -4.688], [-1.551, 4.483, -4.69], [-3.107, 1.793, -4.687], [-4.659, 4.483, -2.781], [0.0, 1.793, -2.781], [-1.553, 4.483, -2.781], [-3.106, 1.793, -2.781], [-3.106, 5.38, -2.193], [-4.659, 2.69, -2.193], [0.0, 0.0, -2.193], [-1.553, 2.69, -2.193], [-3.106, 5.38, -0.294], [-4.659, 2.69, -0.294], [0.0, 0.0, -0.294], [-1.553, 2.69, -0.294], [-4.659, 4.483, 0.294], [0.0, 1.793, 0.294], [-1.553, 4.483, 0.294], [-3.106, 1.793, 0.294], [-4.659, 4.483, 2.193], [0.0, 1.793, 2.193], [-1.553, 4.483, 2.193], [-3.106, 1.793, 2.193], [-3.106, 5.38, 2.781], [-4.659, 2.69, 2.781], [0.0, 0.0, 2.781], [-1.553, 2.69, 2.781], [-3.103, 5.382, 4.682], [-4.658, 2.696, 4.685], [0.002, 0.003, 4.684], [-1.552, 2.695, 4.685], [-4.656, 4.49, 5.27], [0.001, 1.796, 5.266], [-1.551, 4.488, 5.271], [-3.105, 1.794, 5.263], [-3.107, 1.795, 7.159], [0.001, 1.794, 7.167], [-4.651, 4.497, 7.176], [-1.55, 4.491, 7.179], [-1.558, 2.688, 7.748], [-4.655, 2.696, 7.743], [-6.207, 0.008, 7.761], [-3.098, 0.015, 7.771], [-1.571, 2.677, 9.635], [-4.664, 2.709, 9.628], [-6.206, 5.381, 9.684], [-3.088, 0.031, 9.69], [-0.001, 1.855, 10.272], [-1.526, 4.438, 10.286], [-4.64, 4.467, 10.271], [-3.127, 1.835, 10.35], [-6.029, 0.314, 12.164], [-3.019, 4.952, 12.179], [-0.842, 2.995, 12.753], [-3.912, 2.28, 12.773], [-5.681, 1.458, 14.184], [-2.589, 3.801, 14.181], [-1.674, 0.652, 14.318], [-4.804, 4.596, 14.38], [-3.88, 2.152, 15.566], [-0.804, 3.112, 15.564], [-6.042, 0.467, 16.496], [-2.899, 4.862, 16.49], [-5.158, 3.29, 17.831], [-4.193, 1.104, 17.842], [-2.06, 2.028, 17.86], [-1.08, 4.2, 17.849], [-6.01, 0.444, 19.196], [-2.919, 4.84, 19.19], [-3.906, 2.168, 20.129], [-0.776, 3.141, 20.14], [-1.685, 0.668, 21.374], [-5.727, 1.498, 21.442], [-2.625, 3.814, 21.417], [-4.793, 4.647, 21.405], [-3.994, 2.284, 22.913], [-0.89, 3.112, 22.923], [-6.061, 0.438, 23.559], [-2.946, 4.962, 23.553]]}}], "notes_on_the_results": {"known_limit": "This design's search didn't favour stoichiometric faces.", "notes": ["the chemical potentials given are in the middle of the range that the two crystals allow; the search could add or remove atoms at those, as if from a reservoir, and the interface energy includes what that gained; had the two crystals been their only source, with pure elements left over, the same cells would give about 3.0 J/m², or less if those elements reacted in turn"]}, "run_times": ["structure search with the learned potential PET-MAD, 2 runs (110 to 156 atoms): 595 to 769 s each on 16 vCPUs (AMD EPYC, Intel Xeon).", "r²SCAN relaxation in our DFT code, 2 runs (110 to 156 atoms): 134 to 602 s each on 16 vCPUs (AMD EPYC, Intel Xeon).", "r²SCAN single point in our DFT code (156 atoms): 838 s on 16 vCPUs (AMD EPYC).", "r²SCAN single point in our DFT code (110 atoms): 102 s on 16 vCPUs (AMD EPYC)."]}